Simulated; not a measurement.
{"formula": "Ba2Au4BiSb3", "space_group": "P-4m2", "property": "plasma frequency and Fermi velocity", "method": {"name": "r²SCAN+rVV10", "program": "The DFT code and BoltzTraP2 26.3.1", "known_error": "In our tests on 28 metals, its plasma frequencies missed the measured ones by 13% in the median and were mostly too high, most of all in the magnets Fe and FeSn, at 1.7 and 2.6 times the measured."}, "notes": ["BoltzTraP2 interpolated the bands from 3410 irreducible k-points. The sums over the Fermi surface are at 300 K, without spin–orbit coupling. The plasma frequency is Drude's, unscreened. All electrons are taken to have one mean free path λ, which isn't calculated. Correlations that make electrons heavier are left out."], "structure": {"cell": {"a": 4.904, "c": 11.173}, "sites": [["Ba", "2g", 0, 0.5, 0.2351], ["Au", "1a", 0, 0, 0], ["Au", "1b", 0.5, 0.5, 0], ["Au", "2g", 0, 0.5, 0.6369], ["Bi", "1c", 0.5, 0.5, 0.5], ["Sb", "1d", 0, 0, 0.5], ["Sb", "2g", 0, 0.5, 0.8763]], "relaxed_in": "r²SCAN+rVV10", "starting_structure": "a calculated one from the Alexandria database"}, "values": {"plasma_frequency_eV": 4.19, "rms_fermi_velocity_1e5_m_per_s": 6.8, "resistivity_times_mean_free_path_1e-16_ohm_m2": 20.6, "lowest_plasma_frequency_eV": 2.55, "highest_plasma_frequency_eV": 4.81, "resistivity_times_mean_free_path_along_best_axis_1e-16_ohm_m2": 16.0, "resistivity_times_mean_free_path_along_worst_axis_1e-16_ohm_m2": 49.8}, "ground_state": {"method": "r²SCAN+rVV10", "program": "dft", "energy_above_hull_meV_per_atom": 9, "magnetic_order": "none"}, "notes_on_the_results": {"notes": ["The plasma frequency is 4.81 eV in the ab plane and 2.55 along c, with a root mean square of 4.19. On their own k-mesh, these sums have 0.39 states per eV and atom at the Fermi level.", "The resistivity times λ is 16.0 × 10⁻¹⁶ Ω m² in the ab plane and 49.8 along c, with a harmonic mean of 20.6."]}, "run_times": {"this_property": ["r²SCAN+rVV10 single point with band energies, 13 runs (10 atoms, 192 k-points): from 10 s (bands at 40 k-points) to 73 s (bands at 1,260 k-points) on 16 vCPUs (AMD EPYC), summing to 9.0 min.", "BoltzTraP2, band interpolation and Boltzmann transport, 5 runs (10 atoms): from 5 s (6 bands, 90 irreducible k-points) to 15 s (6 bands, 1,260 irreducible k-points) on 4 vCPUs (AMD EPYC), summing to 42 s.", "BoltzTraP2, band interpolation and Boltzmann transport (10 atoms, 6 bands, 3,410 irreducible k-points): 60 s on 32 vCPUs (AMD EPYC).", "Together these used 3.0 vCPU-hours."]}}